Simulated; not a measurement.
{"formula": "NbNiZn", "space_group": "P6_3/mmc", "property": "plasma frequency and Fermi velocity", "method": {"name": "r²SCAN", "program": "The DFT code and BoltzTraP2 26.3.1", "known_error": "In our tests on 28 metals, its plasma frequencies missed the measured ones by 13% in the median and were mostly too high, most of all in the magnets Fe and FeSn, at 1.7 and 2.6 times the measured."}, "notes": ["BoltzTraP2 interpolated the bands from 3168 irreducible k-points. The sums over the Fermi surface are at 300 K, without spin–orbit coupling. The plasma frequency is Drude's, unscreened. All electrons are taken to have one mean free path λ, which isn't calculated. Correlations that make electrons heavier are left out."], "values": {"plasma_frequency_eV": 4.69, "rms_fermi_velocity_1e5_m_per_s": 5.99, "resistivity_times_mean_free_path_1e-16_ohm_m2": 14.9, "lowest_plasma_frequency_eV": 2.81, "highest_plasma_frequency_eV": 7.09, "resistivity_times_mean_free_path_along_best_axis_1e-16_ohm_m2": 8.14, "resistivity_times_mean_free_path_along_worst_axis_1e-16_ohm_m2": 25.4}, "structure": {"cell": {"a": 4.276, "c": 5.187}, "sites": [["Nb", "2a", 0, 0, 0], ["Ni", "2c", "1/3", "2/3", 0.25], ["Zn", "2d", "1/3", "2/3", 0.75]], "relaxed_in": "r²SCAN", "starting_structure": "a calculated one from the Alexandria database"}, "ground_state": {"method": "r²SCAN", "program": "dft", "energy_above_hull_meV_per_atom": 23, "magnetic_order": "none"}, "notes_on_the_results": {"notes": ["The plasma frequency is 2.81 eV in the ab plane and 7.09 along c, with a root mean square of 4.69. On their own k-mesh, these sums have 0.32 states per eV and atom at the Fermi level.", "The resistivity times λ is 25.4 × 10⁻¹⁶ Ω m² in the ab plane and 8.14 along c, with a harmonic mean of 14.9."]}, "run_times": {"this_property": ["r²SCAN single point with band energies, 6 runs (6 atoms, 648 k-points): from 10 s (bands at 80 k-points) to 26 s (bands at 320 k-points) on 4 vCPUs (AMD EPYC), summing to 1.8 min.", "r²SCAN single point with band energies, 4 runs (6 atoms, 648 k-points): from 8 s (bands at 520 k-points) to 13 s (bands at 1,584 k-points) on 16 vCPUs (AMD EPYC), summing to 46 s.", "BoltzTraP2, band interpolation and Boltzmann transport, 4 runs (6 atoms, 7 bands): from 6 s (189 irreducible k-points) to 20 s (1,183 irreducible k-points) on 4 vCPUs (AMD EPYC), summing to 44 s.", "BoltzTraP2, band interpolation and Boltzmann transport (6 atoms, 7 bands, 3,168 irreducible k-points): 57 s on 32 vCPUs (AMD EPYC).", "Together these used 53 vCPU-minutes."]}}